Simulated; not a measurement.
{"formula": "KAsP2O8", "space_group": "R-3", "property": "refractive index and optical absorption", "method": {"name": "r²SCAN by independent particles, moved to HSE06's gap, without excitons, local fields, phonons or spin–orbit coupling", "program": "dft", "known_error": "In our tests on 54 crystals with direct gaps over 1.2 eV, it missed the refractive index measured below the gap by 3% on average, while Abbe numbers were about a quarter too high, and absorption near the edge was often only half the measured."}, "notes": ["Coordinates of k are in the reciprocal axes of the conventional cell.", "The remaining notes are on the crystal's structure and ground state.", "The gap in r²SCAN is typically 20 to 30% too narrow, by our tests."], "structure": {"cell": {"a": 4.615, "c": 25.45}, "sites": [["K", "3a", 0, 0, 0], ["As", "3b", 0, 0, 0.5], ["P", "6c", 0, 0, 0.2312], ["O", "6c", 0, 0, 0.2893], ["O", "18f", 0.0008, 0.3714, 0.8756]], "relaxed_in": "r²SCAN", "starting_structure": "a calculated one from the Alexandria database"}, "values": {"refractive_index_at_long_wavelengths": 1.63, "electronic_permittivity": 2.67, "refractive_index_at_589_nm": 1.65, "refractive_index_at_589_nm_by_polarisation": {"across c": 1.63, "along c": 1.68}, "birefringence_at_long_wavelengths": 0.042, "birefringence_at_589_nm": 0.048, "abbe_number": 56, "onset_of_direct_absorption_at_1_per_μm_eV": 5.81, "onset_above_band_gap_eV": 0.31, "onset_of_direct_absorption_at_10_per_μm_eV": 5.95, "direct_absorption_at_589_nm_per_μm": 0, "efficiency_of_an_ideal_solar_cell_0.5_μm_thick_by_direct_absorption_percent": 0.0}, "ground_state": {"method": "r²SCAN", "program": "dft", "energy_above_hull_meV_per_atom": 0, "magnetic_order": "none"}, "notes_on_the_results": {"notes": ["Every transition is moved up by 1.26 eV, which makes the least direct gap 5.66 eV, as in HSE06. The band gap in HSE06 is 5.50 eV, and without phonons nothing is absorbed between the two.", "The transition across r²SCAN's least direct gap, at a point near k = (0, 0, 0.69), is weak: its Kane energy 2|p|²/m is 0.04 eV, as a mean over polarisations (0.06 across c and 0.00 along c). That is summed over the 2 transitions within about 0.03 eV of the lowest. The first transition at that point whose mean Kane energy is 1 eV or more lies 1.35 eV higher.", "Some polarisation reaches 1 per μm at 5.75 eV, and at 5.90 eV all of them do, a spread of 0.15 eV. By axis, it is first reached at 5.90 eV across c and 5.75 eV along c.", "Up to 13 eV, the mean ε₂, smoothed by 0.1 eV, has 5 peaks, of which the lowest in energy and the most prominent are 2.4 at 6.1 eV, 1.2 at 7.0 eV, 2.6 at 10.4 eV and 3.4 at 12.5 eV.", "The onsets share the error of HSE06's gap. In our tests on crystals other than halides to which it gave 4 to 6 eV, HSE06 missed 14 measured band gaps by 0.4 eV on average, nearly always too narrow, and 28 edges of absorption by as much, either way."]}, "run_times": {"this_property": ["HSE06 single point with band energies (12 atoms, 32 k-points, bands at 3 k-points): 10 s on 16 vCPUs (Intel Xeon).", "r²SCAN single point with independent-particle optics (12 atoms, 108 k-points, 76 bands, k·p interpolation between the k-points): 34 s on 4 vCPUs (Intel Xeon).", "r²SCAN single point with independent-particle optics (12 atoms, 108 k-points, 1 k-point for the optics, 21 empty bands): 14 s on 4 vCPUs (Intel Xeon).", "Together these used 5.9 vCPU-minutes."]}}